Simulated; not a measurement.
{"series": "The ions of B(NH3)X3, in the gas", "what_changes": "the ligand X", "about": "These values are gathered from the members' own records, and the series may have further members that aren't given here. A pair of members is compared in the methods that have both. The methods disagree on it if two put it in opposite orders, each by more than any stated margin, and it's otherwise too close to tell if one is within that margin. Signs are counted likewise. A percentage is null where the mean size is within the margin. Agreement between methods doesn't show that they're right.", "quantities": [{"quantity": "the vertical ionisation energy, in eV", "methods_and_checks": ["Single points in PySCF, in a triple-zeta basis with diffuse functions (quadruple zeta for CCSD(T)), on ωB97X-D3(BJ) structures, with a shared spin–orbit shift and, unless the value is vertical, zero-point energy. A member may never have been made. The check that follows covers only the members that are marked as within it. On 58 measured vertical ionisation energies of main-group molecules (all closed-shell, and mostly halides, hydrides and organics), ωB97M-V is off by a mean of 0.14 eV (1.3%), which passes the limit of 3% that was set beforehand, as do its trends."], "members": [{"member": "BH3(NH3) (X = H)", "ωB97M-V": 10.68, "PBE0-D3(BJ)": 10.48, "r²SCAN-D4": 10.38, "B2GP-PLYP-D3(BJ)": 10.64, "CCSD(T)": 10.78}, {"member": "BMe3(NH3) (X = Me)", "ωB97M-V": 9.59, "PBE0-D3(BJ)": 9.35, "r²SCAN-D4": 9.18, "B2GP-PLYP-D3(BJ)": 9.59, "CCSD(T)": 9.75}, {"member": "BF3(NH3) (X = F)", "note": "ωB97M-V is 0.51 eV from CCSD(T) for this value, so the main value is unsure.", "ωB97M-V": 13.19, "PBE0-D3(BJ)": 12.9, "r²SCAN-D4": 12.44, "B2GP-PLYP-D3(BJ)": 13.42, "CCSD(T)": 13.7}, {"member": "BCl3(NH3) (X = Cl)", "ωB97M-V": 10.51, "PBE0-D3(BJ)": 10.13, "r²SCAN-D4": 9.89, "B2GP-PLYP-D3(BJ)": 10.41, "CCSD(T)": 10.66}], "agreement": {"margin": 0.05, "all methods": {"on_each_member's_sign": {"agree": 4, "disagree": 0}, "on_each_pair's_order": {"agree": 6, "disagree": 0}}, "PBE0-D3(BJ) against ωB97M-V": {"on_each_member's_sign": {"agree": 4, "disagree": 0}, "on_each_pair's_order": {"agree": 6, "disagree": 0}, "mean_difference": -0.277, "mean_absolute_difference_as_percent_of_the_mean_size": 2.5, "mean_absolute_difference_in_changes_between_members_as_percent_of_their_mean_size": 5.4}, "r²SCAN-D4 against ωB97M-V": {"on_each_member's_sign": {"agree": 4, "disagree": 0}, "on_each_pair's_order": {"agree": 6, "disagree": 0}, "mean_difference": -0.52, "mean_absolute_difference_as_percent_of_the_mean_size": 4.7, "mean_absolute_difference_in_changes_between_members_as_percent_of_their_mean_size": 14.2}, "B2GP-PLYP-D3(BJ) against ωB97M-V": {"on_each_member's_sign": {"agree": 4, "disagree": 0}, "on_each_pair's_order": {"agree": 6, "disagree": 0}, "mean_difference": 0.0225, "mean_absolute_difference_as_percent_of_the_mean_size": 0.8, "mean_absolute_difference_in_changes_between_members_as_percent_of_their_mean_size": 9.4}, "CCSD(T) against ωB97M-V": {"on_each_member's_sign": {"agree": 4, "disagree": 0}, "on_each_pair's_order": {"agree": 6, "disagree": 0}, "mean_difference": 0.23, "mean_absolute_difference_as_percent_of_the_mean_size": 2.1, "mean_absolute_difference_in_changes_between_members_as_percent_of_their_mean_size": 11.3}}}, {"quantity": "the adiabatic ionisation energy, in eV", "methods_and_checks": ["Single points in PySCF, in a triple-zeta basis with diffuse functions (quadruple zeta for CCSD(T)), on ωB97X-D3(BJ) structures, with a shared spin–orbit shift and, unless the value is vertical, zero-point energy. A member may never have been made. Each ion has the lowest form that any start reached. Other isomers weren't searched for, and may lie lower. The check that follows covers only the members that are marked as within it. On 34 measured adiabatic ionisation energies of main-group molecules (mostly small hydrides, halides and alkyls, and none of Ga, In, Sn or Zn), ωB97M-V is off by a mean of 0.16 eV (1.6%), which passes the limit of 3% that was set beforehand, as do its trends."], "members": [{"member": "BH3(NH3) (X = H)", "ωB97M-V": 9.14, "PBE0-D3(BJ)": 8.98, "r²SCAN-D4": 8.94, "B2GP-PLYP-D3(BJ)": 9.12, "CCSD(T)": 9.24}, {"member": "BMe3(NH3) (X = Me)", "ωB97M-V": 8.43, "PBE0-D3(BJ)": 8.29, "r²SCAN-D4": 8.16, "B2GP-PLYP-D3(BJ)": 8.38, "CCSD(T)": 8.52}, {"member": "BF3(NH3) (X = F)", "note": "BF3(NH3)⁺ has 1 stretched or broken B–N bond (4.10 Å). Without the long bond, its pieces are BF3 (Hirshfeld charge +0.11) and NH3 (Hirshfeld charge +0.89). So this value isn't comparable with an intact ion's.", "ωB97M-V": 10.63, "PBE0-D3(BJ)": 10.56, "r²SCAN-D4": 10.48, "B2GP-PLYP-D3(BJ)": 10.54, "CCSD(T)": 10.63}, {"member": "BCl3(NH3) (X = Cl)", "ωB97M-V": 10.02, "PBE0-D3(BJ)": 9.83, "r²SCAN-D4": 9.77, "B2GP-PLYP-D3(BJ)": 10.0, "CCSD(T)": 10.15}], "agreement": {"margin": 0.05, "all methods": {"on_each_member's_sign": {"agree": 4, "disagree": 0}, "on_each_pair's_order": {"agree": 6, "disagree": 0}}, "PBE0-D3(BJ) against ωB97M-V": {"on_each_member's_sign": {"agree": 4, "disagree": 0}, "on_each_pair's_order": {"agree": 6, "disagree": 0}, "mean_difference": -0.14, "mean_absolute_difference_as_percent_of_the_mean_size": 1.5, "mean_absolute_difference_in_changes_between_members_as_percent_of_their_mean_size": 5.1}, "r²SCAN-D4 against ωB97M-V": {"on_each_member's_sign": {"agree": 4, "disagree": 0}, "on_each_pair's_order": {"agree": 6, "disagree": 0}, "mean_difference": -0.218, "mean_absolute_difference_as_percent_of_the_mean_size": 2.3, "mean_absolute_difference_in_changes_between_members_as_percent_of_their_mean_size": 5.5}, "B2GP-PLYP-D3(BJ) against ωB97M-V": {"on_each_member's_sign": {"agree": 4, "disagree": 0}, "on_each_pair's_order": {"agree": 6, "disagree": 0}, "mean_difference": -0.045, "mean_absolute_difference_as_percent_of_the_mean_size": 0.5, "mean_absolute_difference_in_changes_between_members_as_percent_of_their_mean_size": 3.2}, "CCSD(T) against ωB97M-V": {"on_each_member's_sign": {"agree": 4, "disagree": 0}, "on_each_pair's_order": {"agree": 6, "disagree": 0}, "mean_difference": 0.08, "mean_absolute_difference_as_percent_of_the_mean_size": 0.8, "mean_absolute_difference_in_changes_between_members_as_percent_of_their_mean_size": 5.3}}}, {"quantity": "the peak of the total cross section for ionisation by electrons, in Å²", "methods_and_checks": ["The binary-encounter-Bethe (BEB) model, on PySCF's Hartree–Fock orbitals with its threshold moved to DFT's ionisation energy, or on G₀W₀'s levels from ωB97X-D3(BJ). Both have core potentials beyond Ne. On 13 measured peak cross sections of main-group molecules (etchants, CO2 and halides of Si, Ga, Ge and Sn), BEB on Hartree–Fock's levels is off by a mean of 1.54 Å² (20.6%), and it misses the limits that were set beforehand (20% in values, 50% in their differences, and 85% of those with the right sign). On those 13, BEB on G₀W₀'s levels is off by 22.7%, and misses the limits too. On 7 more (alcohols, oxides of nitrogen and C2H2), which are too few to judge, the two are off by 12.5% and 20.6%, or 16.1% and 19.5% with a rough value for SiMe4."], "members": [{"member": "BH3(NH3) (X = H)", "BEB on Hartree–Fock's levels": 6.55, "BEB on G₀W₀'s levels": 6.77}, {"member": "BMe3(NH3) (X = Me)", "BEB on Hartree–Fock's levels": 14.8, "BEB on G₀W₀'s levels": 16.0}, {"member": "BF3(NH3) (X = F)", "BEB on Hartree–Fock's levels": 6.95, "BEB on G₀W₀'s levels": 8.03}, {"member": "BCl3(NH3) (X = Cl)", "BEB on Hartree–Fock's levels": 14.1, "BEB on G₀W₀'s levels": 15.6}], "agreement": {"BEB on G₀W₀'s levels against BEB on Hartree–Fock's levels": {"on_each_member's_sign": {"agree": 4, "disagree": 0}, "on_each_pair's_order": {"agree": 6, "disagree": 0}, "mean_difference": 1.0, "mean_absolute_difference_as_percent_of_the_mean_size": 9.4, "mean_absolute_difference_in_changes_between_members_as_percent_of_their_mean_size": 12.4}}}, {"quantity": "the mean static electronic polarisability, in Å³", "methods_and_checks": ["ωB97M-V without its VV10 term, in PySCF, with all electrons in x2c-TZVPPall and diffuse functions. The polarisability is the electronic part alone, from the dipole in small static fields. The check that follows covers only the members that are marked as within it. On 16 measured polarisabilities (of hydrides, halides, three metallocenes and OsO4), ωB97M-V is off by a mean of 0.31 Å³ (3.6%), which passes the limit of 6% that was set beforehand, as do its trends."], "members": [{"member": "BH3(NH3) (X = H)", "ωB97M-V": 4.76}, {"member": "BMe3(NH3) (X = Me)", "ωB97M-V": 10.3}, {"member": "BF3(NH3) (X = F)", "ωB97M-V": 4.18}, {"member": "BCl3(NH3) (X = Cl)", "ωB97M-V": 10.2}]}]}